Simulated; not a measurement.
{"formula": "Ca2MnBr6", "space_group": "C2/m", "property": "band gap", "method": {"name": "HSE06, without phonons or spin–orbit coupling", "program": "dft"}, "notes": ["Whether the gap is direct is judged in the zone of the magnetic cell, which is twice as large as the crystal's primitive cell and folds its bands.", "Excitations within a partly filled d shell can absorb light far below this gap.", "The remaining notes are on the crystal's structure and ground state.", "r²SCAN+U+rVV10 can choose the wrong magnetic order, or give one to a crystal that really has none."], "caution": "The crystal's structure or ground state is in some doubt; see the notes after the results.", "values": {"band_gap_eV": 4.72, "gap_type": "direct", "least_direct_gap_eV": 4.72, "sizes_of_the_largest_moments_within_atomic_spheres_μB": {"Mn": 4.58}}, "structure": {"cell": {"a": 14.432, "b": 4.088, "c": 9.502, "beta": 102.2}, "sites": [["Ca", "4i", 0.3341, 0, 0.6739], ["Mn", "2a", 0, 0, 0], ["Br", "4i", 0.0228, 0, 0.2891], ["Br", "4i", 0.3085, 0, 0.3633], ["Br", "4i", 0.3705, 0, 0.9834]], "relaxed_in": "r²SCAN+U+rVV10 (U = 1.7 eV on Mn)", "starting_structure": "a calculated one from the Alexandria database"}, "ground_state": {"method": "r²SCAN+U+rVV10", "program": "dft", "energy_above_hull_meV_per_atom": 13, "band_gap_eV": 4.04, "magnetic_order": "antiferromagnetic", "kind_of_order_is_decided_in_this_method": false}, "notes_on_the_results": {"notes": ["The remaining notes are on the crystal's structure and ground state.", "The magnetic order is undecided, since the lowest states are too close to rank with confidence.", "The gap depends on the order: in r²SCAN+U+rVV10 and on the same k-points, another state, with a net moment of 5.0 μB per formula unit, has a gap that is 0.09 eV narrower."], "on_the_method": {"known_error": "We have no test on such salts of divalent manganese, and in our tests on ten ionic halides without moments, to which it gave 4 to 6 eV, HSE06 was 1.1 to 2.6 eV narrower than the measured band gap."}}, "run_times": {"this_property": ["HSE06 single point with band energies (18 atoms, 12 k-points, bands at 6 k-points, spin-polarised): 61 s on 16 vCPUs (Intel Xeon)."]}}